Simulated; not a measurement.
{"property": "migration barrier of a dopant or an impurity", "host": "HfZrO4", "host_structure": "ordered ferroelectric", "guest": "He", "defect": "interstitial He", "charge": 0, "unpaired_electrons": 0, "choice_of_charge": "Only this charge was tried. It needn't be the stable one at a given Fermi level.", "definition": "The highest point of the lowest path that was found on which the guest can travel without end in at least one direction, counted from the defect's lowest form (a form is a relaxed local minimum), at a fixed charge and spin. As for diffusion in equilibrium, the path needn't pass through that form, though a guest that starts there has to get out of it first. The guest may take a host atom's site while that atom stays beside it (within 3.3 Å for the lowest form, unless the path has a lower one, and about 4.7 Å on the way, or 0.3 Å more in the larger cell). It leaves out the energy to form the defect, and any trapping at others.", "method": "Plane-wave PAW DFT in our DFT code, on the host's r²SCAN lattice, with the supercell fixed and all atoms free. Forms were relaxed from many starts and joined by climbing-image elastic bands, in r²SCAN at 420 eV, in 96 sites with one mean-value k-point. The search then went on from its low forms and hops in 240 sites with the Γ point. In all it took 82 relaxations and 38 bands in r²SCAN. r²SCAN's barrier is from single points on the deciding structures, at 520 eV with one mean-value k-point. HSE06's adds to each of those the change from r²SCAN to HSE06 in the 96-site cell, where both relaxed the forms and the bands. HSE06 had no search of its own. The barrier has no spin polarisation. Single points at 420 eV, with the searches' k-points, then tested the lowest form and the highest saddle against r²SCAN's triplet and, if that lay under 2.5 eV above, against a start with opposite spins. Warnings about magnetism can come from those. There is no zero-point, thermal, spin–orbit or added dispersion term.", "known_errors": "Against measured barriers of interstitials, r²SCAN missed 13 in covalent semiconductors, mostly silicon, by 0.11 eV on average (at worst 0.75 too low); 5 of H, Li and He in TiO₂, SnO₂ and In₂O₃ by 0.42 eV on average (at worst 1.15 too low); and 10 loosely measured ones, most in nitrides, by 0.43 eV on average (at worst 1.15 too low). HSE06 did about as well. None was of a halogen or in HfO₂, ZrO₂ or Al₂O₃, and a measured barrier can include trapping or be along a harder direction. The search can miss a lower form or path. A second one, with other random starts and twice the effort, moved 3 of 97 barriers by over 0.1 eV. VASP, on the same structures, came within 0.02 eV of 18 r²SCAN barriers of closed-shell defects in hosts with a gap, on average, and 0.11 at worst.", "migration_barrier_eV": {"r2SCAN": 1.4, "HSE06": 1.4}, "r2SCAN_barrier_is_for_travel": "within the (0 1 0) plane, to within about 0.05 eV", "directions": {"about": "These are r²SCAN's as relaxed, and those by extent count from form A. Directions and planes are in the conventional cell, and stand for their equivalents, which together may span more dimensions than one path does. All but the lowest had a lighter search, and so are upper bounds.", "r2SCAN_barriers_by_extent_of_travel_eV": {"along [0 0 1]": 1.4, "within the (0 1 0) plane": 1.44, "in all three dimensions": 1.84}}, "path": {"about": "Structures and energies here are r²SCAN's as relaxed, before the final single points, and energies count from form A. A letter stands for all of a form's copies by symmetry, and a hop may be taken either way. Up to five of the lowest forms are listed, with those on the path. Other atoms than those named may lie well off their sites.", "forms": {"A": {"r2SCAN_energy_eV": 0.0, "is": "He between the sites. Nearest to the guest are 5 O at 1.99 to 2.25 Å and 1 Zr at 2.23 Å."}, "B": {"r2SCAN_energy_eV": 0.04, "is": "He between the sites. Nearest to the guest are 5 O at 1.98 to 2.24 Å and 1 Hf at 2.22 Å."}}, "hops": [{"hop": 1, "between": ["A", "B"], "largest_moves": "He by 3.5 Å", "r2SCAN_energies_along_it_eV": [0.0, 0.17, 0.58, 1.17, 1.39, 1.14, 0.62, 0.19, 0.04]}, {"hop": 2, "between": ["B", "B"], "largest_moves": "He by 3.6 Å", "r2SCAN_energies_along_it_eV": [0.04, 0.32, 0.99, 1.4, 1.21, 0.93, 0.74, 0.5, 0.14, 0.04], "is_the_highest": true}], "a_sequence_of_hops_that_repeats": [1, 2, 1], "at_the_highest_saddle": "Nearest to the guest are 3 O at 1.92 to 2.04 Å, 1 Hf at 2.10 Å, 2 Zr at 2.20 to 2.32 Å and 1 O at 2.25 Å.", "in_HSE06": "Its value is from another path than this one, which comes close in r²SCAN."}, "r2SCAN_as_relaxed_by_sites_in_the_supercell_eV": {"96": 1.41, "240": 1.4, "96, for the larger cell's form and saddle": 1.41}, "structures": {"about": "The cells are the host's r²SCAN ones. The atoms are those within 4.5 Å of the guest, in Å from it, as r²SCAN relaxed them. The saddle needn't lie beside the lowest form.", "space_group": "Pc (7)", "conventional_cell_ang": [[5.079, 0.0, 0.0], [0.0, 5.051, 0.0], [-0.016, 0.0, 5.266]], "supercell_ang": [[10.173, -10.103, -5.266], [-10.173, -10.103, 5.266], [-5.046, -10.103, -10.531]], "lowest_form": ["He 0.00 0.00 0.00", "O -1.32 1.07 -1.04", "O 0.93 -1.21 1.36", "O 1.46 1.58 0.52", "Zr 2.21 -0.14 -0.30", "O -1.63 -1.13 1.05", "O 0.92 -1.53 -1.36", "O -1.08 1.51 1.70", "Hf -0.35 -2.53 0.04", "Hf -0.39 2.59 -0.01", "O 1.40 0.86 -2.07", "Hf -0.37 -0.14 -2.64", "O -1.61 -1.46 -1.56", "Hf -0.37 -0.16 2.67", "Zr -2.94 -0.12 -0.33", "O 1.43 0.85 3.17", "O 3.46 -1.14 1.07", "O 1.45 -3.52 0.54", "O 0.89 3.55 -1.37", "O -1.07 1.53 -3.56", "O -3.68 1.55 0.55", "Zr 2.15 2.55 2.31", "O 3.46 -1.50 -1.57", "O -1.09 -3.53 1.76", "Zr 2.19 -2.54 2.35", "O 3.99 0.87 -0.88", "O 0.88 3.93 1.26", "O 0.90 -1.13 -4.00", "O -1.63 3.62 -1.59", "O 0.89 -1.51 3.94", "O -1.64 -1.52 3.70", "O -3.72 0.85 -2.11", "O -1.64 3.91 1.05", "O -1.09 -4.17 -0.88", "Zr 2.17 -2.51 -2.94", "Zr 2.17 2.55 -2.94", "Zr -2.92 -2.50 2.31"], "highest_saddle": ["He 0.00 0.00 0.00", "O -1.90 -0.19 -0.16", "O 1.57 0.07 1.19", "O 0.98 -0.77 -1.61", "Hf 1.73 0.93 -0.74", "Zr -1.04 1.02 1.65", "O 0.32 2.21 0.34", "Zr -0.99 -1.80 -1.06", "O 0.36 -2.65 0.36", "O -1.59 -0.77 2.39", "O 0.36 1.90 -2.30", "Hf 1.70 -1.76 1.95", "O -2.25 2.29 0.53", "O -1.64 -0.79 -2.83", "O 0.30 1.90 2.98", "Zr -0.92 3.27 -1.05", "O -2.21 1.89 -2.08", "O -2.21 -2.80 0.53", "O 3.63 0.02 -0.33", "Hf -3.53 0.92 -0.72", "O 2.88 2.38 0.47", "O 0.92 -0.78 3.67", "O 0.33 -3.14 -2.29", "Zr -0.92 0.92 -3.68", "O 2.90 -2.74 0.51", "O 2.90 1.92 -2.13", "Hf 1.59 3.25 1.90", "Hf 1.61 -1.77 -3.35", "O -2.24 1.90 3.15", "Hf -3.46 -1.75 1.88", "O 0.91 -0.09 -4.25", "O 0.35 -3.15 2.99", "O -4.26 -0.08 1.04", "O -2.22 -3.15 -2.10", "Hf 1.60 -4.09 -0.71", "Zr 4.07 0.89 1.56", "O 3.63 -0.89 2.43"]}, "warnings_in_any_run_including_those_set_aside": {"cutoff_below_recommended": "The cutoff of 420 eV is below the recommended 700 eV.", "changed_orbitals": "An atom's p, d or f electrons moved to other orbitals or atoms between two SCF runs.", "lost_moment": "An atom or the cell lost its initial magnetic moment."}, "run_times": ["a first look at one charge, with several r²SCAN relaxations side by side, in our DFT code (97 atoms): 279 s on 16 vCPUs (AMD EPYC).", "a stretch of the search, which is many r²SCAN relaxations and elastic bands, in our DFT code, 2 runs (97 to 241 atoms): 2,976 to 5,433 s each on 16 vCPUs (AMD EPYC).", "r²SCAN single point, in our DFT code, 2 runs (97 atoms): 29 to 32 s each on 16 vCPUs (AMD EPYC).", "r²SCAN single point, at the higher cutoff and on the finer mesh, in our DFT code, 6 runs (241 atoms): 91 to 126 s each on 16 vCPUs (AMD EPYC).", "relaxations in r²SCAN and then in HSE06, in our DFT code, 2 runs (97 atoms): 220 to 238 s each on 16 vCPUs (AMD EPYC).", "elastic bands in r²SCAN and then in HSE06, with their ends' relaxations, in our DFT code, 4 runs (97 atoms): 1,067 to 1,241 s each on 16 vCPUs (AMD EPYC).", "HSE06 single point, in our DFT code (97 atoms): 281 s on 16 vCPUs (AMD EPYC).", "r²SCAN single points that test a closed shell against spin-polarised states, in our DFT code, 3 runs (97 to 241 atoms): 92 to 297 s each on 16 vCPUs (AMD EPYC)."]}